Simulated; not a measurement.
{"formula": "MnNiSb4", "space_group": "P2/m", "property": "Bader charges", "method": {"name": "r²SCAN, with Bader's analysis of the density", "program": "our DFT code", "known_error": "In our tests on over 100 crystals, our DFT code's and VASP's mean charges of an element differed by 0.01 e in the median, and by about 0.3 e at most, in perchlorates, where our DFT code's match a calculation with all the electrons."}, "notes": ["Sites are numbered by element in the order of the structure's list, and are given only where an element's atoms differ by 0.05 e or more.", "A Bader charge is not an oxidation state: in a salt it's usually smaller, and in an alloy it also counts how the atoms share the space.", "Our own script averages the atoms' charges, and gives any maximum of the density on a bond between two like atoms of a non-metal or metalloid to those atoms.", "Electrons between the atoms, as in an electride, count as an atom's unless the density has a maximum there.", "The values leave out spin–orbit coupling.", "The remaining notes are on the crystal's structure and ground state.", "r²SCAN can give a metal moments that are too large, or that the real one lacks, and can choose the wrong order."], "values": {"mean_charges_e": {"Mn": 0.53, "Ni": -0.25, "Sb": -0.07}, "charges_of_unlike_sites_e": {"Sb1": 0.0, "Sb2": -0.14}, "mean_basin_volumes_Å3": {"Mn": 13.8, "Ni": 13.9, "Sb": 27.0}}, "structure": {"cell": {"a": 5.452, "b": 3.818, "c": 6.527, "beta": 90.18}, "sites": [["Mn", "1a", 0, 0, 0], ["Ni", "1h", 0.5, 0.5, 0.5], ["Sb", "2m", 0.2175, 0, 0.3742], ["Sb", "2n", 0.3036, 0.5, 0.852]], "relaxed_in": "r²SCAN", "starting_structure": "a calculated one from the Open Quantum Materials Database"}, "ground_state": {"method": "r²SCAN", "program": "our DFT code", "energy_above_hull_meV_per_atom": 51, "magnetic_order": "antiferromagnetic"}, "run_times": {"this_property": ["Our DFT code, r²SCAN single point with Bader charges (12 atoms, 336 k-points, spin-polarised): 51 s on 16 vCPUs (AMD EPYC)."]}}